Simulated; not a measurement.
{"fragment": "MoO", "formula": "MoO", "covered_by": "O*, 15 in the cell, or 12.1 a nm²", "face": "tetragonal MoSi₂(112)", "about": "Part of a network of reactions for the thermal atomic layer deposition of MoSi2 on itself. The slab was cut from the crystal at rev-vdW-DF2's lattice (a = 3.215, c = 7.867 Å), and is 8.3 Å thick, with its lowest 57% of atoms held and Si outermost. In rev-vdW-DF2 it had the lowest surface energy of 19 endings of 9 low-index faces that aren't polar, each in its smallest cell, at chemical potentials midway between those of the film's equilibria with its two neighbouring solids. In rev-vdW-DF2's tests of this slab with Cl, CO and an adatom, a finer k-mesh than the energies' moved an energy of adsorption by up to 0.02 eV (1.8%), a wider cell (where the site was the same) by 0.03 eV (2.3%), and more held layers by 0.09 eV (7.4%), where the percentages are of those energies' mean size. Its outer atoms shift off their symmetric places, in patterns that lie within 0.02 eV a cell of one another. The film is taken to be this form of the crystal, though it may grow in another, or be amorphous.", "method": "Plane-wave PAW DFT in our DFT code. rev-vdW-DF2 made the structures and vibrations, from starts that learned potentials proposed, and r²SCAN+rVV10, optB88-vdW and RPBE are single points on those structures. optB88-vdW is close kin to rev-vdW-DF2, so their agreement shows little. RPBE has no dispersion, so it binds large fragments too weakly, to the slab and to each other. A star marks what is adsorbed. Energies are electronic, with no zero-point energy unless they say so. PET-MAD ran with D3 dispersion. The slab is Mo24Si60, with its lowest 48 atoms held, in a cell of 1.24 nm² by 25 Å, with a dipole correction. Its k-mesh is 2×2 shifted for structures and 3×3 for energies, which are extrapolated from a Gaussian smearing of 0.2 eV. Each energy had a search for lower electronic states. rev-vdW-DF2's also tested for a magnet, and the other methods have spin only where it found one. In a bond or a structure the slab's atoms are marked (s) and the layer's (l), and z is from the slab's highest atom under the layer alone. Atoms count as bonded within 1.22 times the sum of their covalent radii plus 0.1 Å, and hollows of different stacking aren't told apart. Wavenumbers are with the slab held still, so by the reduced mass the stretch of a bond to one of its atoms is too low, by up to about half where that atom is much the lighter. The layer is held still too, so the stretch of a heavy atom's bond to one of its light atoms can be several times too low. The layer's copies are spectators, and whatever the equation names is added to them. Every structure has that same count, which stay whole on the slab but are arranged anew, and its energy is taken against the layer alone, as its own search arranged it, which needn't be the lowest way. What is added can squeeze the spectators into the rest of a small cell, which can cost more than on a wide face at this coverage. Only a metal atom that is added, bare or in a complex, may bond to spectators, and not if one of its ligands is their like. Any other bond to one counts as another species, and so as another step. Whether such a layer would form, or last at a process's temperature, isn't tested here.", "the_layer_alone_in_rev-vdW-DF2": {"copies_by_their_bonds": {"O to 2 Si": 9, "O to 1 Mo and 2 Si": 6}, "it_rebuilds_the_face": "It moves atoms of the slab by up to about 1.5 Å."}, "known_errors": ["Against 9 binding energies of H, O and small molecules on Ru, Rh and Ir, derived from measurements, the mean absolute error was 0.33 eV (29% of the mean size) in rev-vdW-DF2, 0.49 (43%) in r²SCAN+rVV10, 0.33 (29%) in optB88-vdW and 0.29 (25%) in RPBE. In rev-vdW-DF2, all of them were too strong. RPBE's error is mostly that of NH₃ and two alkanes, which it binds too weakly or not at all. In rev-vdW-DF2, 7 differences between them of over 0.2 eV (0.61 on average) were 25% off, and 100% had the right sign. So rev-vdW-DF2 missed our pass mark (0.2 eV and 25%, with differences under 50% off and 85% right in sign). Trends between faces are barely tested. No measured case had a halogen, a precursor or a large ligand, or was on Mo or a compound.", "In all 26 whole reactions that were checked against tabulated enthalpies (of metal halides, carbonyls and RuO₄), all four methods put the way from the gaseous precursor to the film too far uphill, by a mean 1.6 to 1.9 eV a molecule (47% to 57% of the mean size). Their spread doesn't show this error, and how it's shared among the steps is unknown.", "That check is of clean faces. Among spectators only two values were checked, water's binding among O on Ru and CO's barrier to burning among O on Rh (with 0.44 of a layer, against the measured 0.5), and the mean absolute error was 0.18 eV (20% of the mean size) in rev-vdW-DF2, 0.33 (37%) in r²SCAN+rVV10, 0.18 (21%) in optB88-vdW and 0.27 (30%) in RPBE. These are too few for a pass.", "A lower arrangement may exist. A fragment that is no step's reactant has seldom had such a start.", "Of 161 random states and tops on covered faces, a search twice as long from another seed found one lower by over 0.1 eV for 29 (18%), by 1.12 eV at most, and only a higher one for 25. It found one for 1 of the 2 that had none.", "In 14 random cases with no spin in the narrower cells, VASP's r²SCAN+rVV10 gave the saddles' heights over their two ends within 0.008 eV of this program's on average (1.0% of their mean size), and 0.04 eV at worst."], "search": "The learned potential PET-MAD relaxed 56 starts, and then 48 changes to the lowest. Some were set aside, as it bonded to a spectator (29 starts); one of the slab's atoms left its site (4 starts). Another learned potential relaxed the lowest again. DFT relaxed 2 of the proposed structures.", "reaction": "Mo(solid) + H2O(g) → MoO* + H2(g)", "its_energy_eV": {"covered": {"rev-vdW-DF2": 0.83, "r²SCAN+rVV10": 0.3, "optB88-vdW": 0.84, "RPBE": 1.02, "range": "0.72 eV, 96% of their mean size (0.54 eV without RPBE)", "signs": "agree"}, "clean": {"rev-vdW-DF2": -0.62, "r²SCAN+rVV10": -0.74, "optB88-vdW": -0.71, "RPBE": -0.55}}, "rise_from_the_clean_face_eV": {"rev-vdW-DF2": 1.45, "r²SCAN+rVV10": 1.04, "optB88-vdW": 1.55, "RPBE": 1.57, "range": "0.53 eV, 38% of their mean size (0.51 eV without RPBE)", "signs": "agree"}, "in_rev-vdW-DF2": {"bonded": "Mo to 2 Mo and 5 Si; O to 1 Si", "bonded_on_the_clean_face": "Mo to 2 Mo and 5 Si; O to 1 Si", "bonds_to_the_slab_Å": {"Mo1–Si(s)": [2.36, 2.43, 2.52, 2.57, 2.74], "Mo1–Mo(s)": [3.15, 3.37], "O2–Si(s)": [1.67]}, "own_bonds_Å": {"Mo1–O2": 1.89}, "bader_charge_e": -0.62, "bader_charges_e": {"Mo1": 0.66, "O2": -1.28}, "work_function_eV": {"the_layer_alone": 5.82, "with_it": 6.02}, "to_the_nearest_spectators_Å": ["O2–O(l) 2.65", "Mo1–O(l) 2.69", "O2–O(l) 2.75"], "structure_Å": "Mo1 0.00 0.00 0.17; O2 0.90 -0.91 1.56; Si(s) 0.13 0.21 -2.39; Mo(s) -0.73 2.58 -1.86; Mo(s) 2.45 -0.58 -1.72; Si(s) 1.26 1.96 -0.20; Si(s) -1.59 -1.30 -1.28; Si(s) -2.10 1.01 -0.54; Si(s) 1.97 -1.83 0.69; O(l) 1.50 -3.38 0.86; O(l) -0.96 -2.47 -0.32; O(l) 3.50 -1.76 1.34"}, "doubts": ["Some of these results are doubtful; see the notes after them."], "notes_on_the_results": {"doubts": ["MoO*, with the layer, moves an atom of the slab by about 1.77 Å, so it doesn't simply lie on the face as that was cut.", "MoO* has an atom of Mo sunk below the slab's outer ones, and lies 0.14 eV in rev-vdW-DF2 under its lowest pose without that. Sites under a face weren't sought, so another face's or fragment's may have been missed."]}, "run_times": ["a search for a fragment's layers with the learned potential PET-MAD (105 atoms): 2,355 s on 16 vCPUs (AMD EPYC).", "anneals by molecular dynamics, and relaxations with a learned potential, and not DFT (99 atoms): 109 s on one shared H100.", "relaxations with a learned potential, and not DFT, 2 runs (99 to 101 atoms): 1 s each on one shared H100.", "rev-vdW-DF2 relaxation of a slab in our DFT code, 7 runs (99 to 101 atoms): 56 to 296 s each on 16 vCPUs (AMD EPYC, Intel Xeon).", "rev-vdW-DF2 single point on a slab in our DFT code, with a search for lower electronic states, 3 runs (99 to 101 atoms): 24 to 694 s each on 16 vCPUs (AMD EPYC, Intel Xeon).", "a search for a fragment's poses with the learned potential PET-MAD (86 atoms): 172 s on 16 vCPUs (AMD EPYC).", "a search for a fragment's poses among spectators with the learned potential PET-MAD (101 atoms): 591 s on 16 vCPUs (AMD EPYC).", "r²SCAN+rVV10 single point on a slab in our DFT code, with a search for lower electronic states, 2 runs (99 to 101 atoms): 122 to 418 s each on 16 vCPUs (AMD EPYC, Intel Xeon).", "optB88-vdW single point on a slab in our DFT code, with a search for lower electronic states, 2 runs (99 to 101 atoms): 39 to 44 s each on 16 vCPUs (AMD EPYC).", "RPBE single point on a slab in our DFT code, with a search for lower electronic states, 2 runs (99 to 101 atoms): 28 to 49 s each on 16 vCPUs (AMD EPYC, Intel Xeon).", "rev-vdW-DF2 force constants of an adsorbate by finite differences in our DFT code (101 atoms): 293 s on 16 vCPUs (Intel Xeon)."]}